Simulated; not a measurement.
{"formula": "K2PrI5", "space_group": "Pnma", "property": "Bader charges", "method": {"name": "r²SCAN+rVV10, with Bader's analysis of the density", "program": "our DFT code", "known_error": "In our tests on ten compounds of lanthanides with 4f in the core, our DFT code's charge on the lanthanide was 0.03 to 0.08 e higher than VASP's, and no other element's differed by more."}, "notes": ["Sites are numbered by element in the order of the structure's list, and are given only where an element's atoms differ by 0.05 e or more.", "A Bader charge is not an oxidation state: in a salt it's usually smaller, and in an alloy it also counts how the atoms share the space.", "Our own script averages the atoms' charges, and gives any maximum of the density on a bond between two like atoms of a non-metal or metalloid to those atoms.", "The values leave out spin–orbit coupling.", "The remaining notes are on the crystal's structure and ground state.", "Pr is calculated as trivalent, with its 4f electrons held in the core, so their moment and levels are left out. Its PAW file is pslibrary's, regenerated with an added f projector that was set by agreement with VASP.", "The gap in r²SCAN+rVV10 is usually too narrow, but the 4f levels that are left out, above all Pr's and Tb's, can really lie inside a wide gap, and make the real one narrower still.", "With spin–orbit coupling a gap in r²SCAN+rVV10 is usually too narrow, so it needn't be nearer the real one than the gap without.", "The ground state's values with spin–orbit coupling are our DFT code's without it, plus the changes that VASP finds in r²SCAN, since our DFT code can't add it with our PAW files that hold 4f electrons in the core."], "caution": "The crystal's structure or ground state is in some doubt; see the notes after the results.", "structure": {"cell": {"a": 14.179, "b": 9.82, "c": 9.051}, "sites": [["K", "8d", 0.1727, 0.0048, 0.0622], ["Pr", "4c", 0.0067, 0.25, 0.5834], ["I", "4c", 0.0048, 0.25, 0.941], ["I", "4c", 0.1863, 0.25, 0.3701], ["I", "4c", 0.2876, 0.25, 0.8373], ["I", "8d", 0.0776, 0.5471, 0.6736]], "relaxed_in": "r²SCAN+rVV10", "starting_structure": "a calculated one from the Materials Project"}, "values": {"mean_charges_e": {"K": 0.84, "Pr": 1.92, "I": -0.72}, "charges_of_unlike_sites_e": {"I1": -0.73, "I2": -0.75, "I3": -0.74, "I4": -0.69}, "mean_basin_volumes_Å3": {"K": 22.4, "Pr": 21.7, "I": 49.7}}, "ground_state": {"method": "r²SCAN+rVV10", "program": "our DFT code", "energy_above_hull_meV_per_atom": 0, "magnetic_order_without_4f_moments": "none"}, "notes_on_the_results": {"notes": ["The remaining notes are on the crystal's structure and ground state.", "The ground state's band edges weren't searched for again with spin–orbit coupling, so its gap with that may be too wide."]}, "run_times": {"this_property": ["Our DFT code, r²SCAN+rVV10 single point with Bader charges (32 atoms, 36 k-points): 48 s on 16 vCPUs (AMD EPYC)."]}}